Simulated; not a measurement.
{"material": "YSn₃ on ZnO(0001)", "family": "contacts to zinc oxide and gallium oxide", "design": {"semiconductor": "ZnO", "face": "(0001)", "contact": "YSn3"}, "name": "YSn₃ on ZnO(0001)", "semiconductor": "ZnO", "semiconductor_face": "(0001)", "contact": "YSn3", "contact_structure": "relaxed from COD 4343790", "contact_space_group": "Pm-3m", "spin": "none, so any magnetic order is left out", "terminating_element": null, "segregated_element": null, "method": "Periodic cells of alternating semiconductor and contact, each with two interfaces and its own orientation of the contact, which takes the strain. The learned potential PET-MAD chose each cell's endings and arrangement. Our DFT code then relaxed all but the semiconductor's middle in r²SCAN (PAW, 480 eV). A barrier joins r²SCAN's Fermi level to the bulk's HSE06 band edges through the electrostatic potential in that middle, with spin–orbit coupling in the valence edge. It is the named face's, and the interface energy is the mean of that face's and the opposite one's. The interface energy is against the bulk semiconductor and the strained contact, whose strain energy is the learned potential's, at the chemical potentials given, which are in the middle of any range that is left free, and against the pure element for any added atoms. That with no reservoir has each cell at the potentials that favour it least, of those that the two crystals allow. A relaxation has settled once its forces are under 0.12 eV/Å and the next step promises under 0.03 eV, or once they are under 0.35 eV/Å and two steps have gained under 0.03 eV.", "check_against_measurements": {"summary": "This method failed its comparison with measurements on such contacts. Against published electron barriers of 28 contacts on ZnO and β-Ga₂O₃, it was 0.57 eV off (root mean square), and 0.28 eV too low on average. The difference between two contacts was 0.75 eV off, which is worse than the 0.25 eV of predicting none, as it makes barriers vary with the metal far more than measured ones do. Compounds and interface energies are unchecked. That comparison came before the search was made to favour stoichiometric faces, and a rerun of most of its cases was still worse than predicting none. The calculated gaps of ZnO and β-Ga₂O₃ are only 2.50 and 4.19 eV, against a measured 3.35 (as quoted in Allen's thesis, University of Canterbury, 2008) and 4.88 (as quoted by Mock et al., Physical Review B 96, 245205, 2017), so hole barriers are probably too low. So these values are this method's, and aren't known to be a real contact's.", "properties": {}}, "notes": ["on this polar face the barrier is rough, as the potential's slope in the semiconductor's middle is followed in a straight line to the face", "every interface is clean and at 0 K; the search lets the outer 3 to 4 Å of each crystal mix, which for a reactive metal can take up most or all of the contact, as that may be only 11 Å thick", "the search is short and can miss the lowest arrangement, and the barriers have no image lowering or band bending", "the k-mesh is shifted to leave out the zone's centre, so states at a band's very edge aren't sampled; a negative barrier means that the Fermi level lies in the band, and its size is rough", "VASP supplied the band edges' small steps from the k-mesh to the true extrema, and the spin–orbit shift", "in choosing the cells, any more or less O than a stoichiometric face has was priced at whichever end of the semiconductor's range of chemical potentials favours it least", "the search could add or remove outer atoms, so the element that meets the contact needn't be the one that usually ends this face"], "caution": "Some of these results are doubtful; see the notes after them.", "electron_barrier_eV": -0.04, "hole_barrier_eV": 2.54, "hse06_band_gap_eV": 2.5, "interface_energy_J_per_m2": -1.84, "interface_energy_with_no_reservoir_J_per_m2": -0.16, "values_are": "means over the cells", "cells_without_a_result": 0, "barrier_standard_error_eV": 0.27, "barrier_standard_error_is": "from the 0.27 eV by which such a contact's cells usually scatter", "chemical_potentials_against_the_elements_eV": {"Zn": -1.64, "O": -1.64, "Y": -1.0, "Sn": -0.33}, "cells": [{"contact_face": "(111)", "contact_strains_percent": [-2.5, -2.5], "area_angstrom2": 36.3, "formula": "O37Sn11Y8Zn35", "electron_barrier_eV": -0.04, "hole_barrier_eV": 2.54, "interface_energy_J_per_m2": -1.84, "rough_electron_barrier_at_the_opposite_face_eV": -0.43, "k_mesh": [6, 6, 1], "largest_force_eV_per_angstrom": 0.093, "relaxation_settled": true, "thickest_mixed_layer_angstrom": 1.1, "contact_atoms": 19, "contact_atoms_over_3.6_angstrom_from_the_semiconductors": 9, "structure_from_the_learned_potential": {"lattice_angstrom": [[6.478, 0.0, 0.0], [-3.239, 5.61, 0.0], [-2.464, -1.859, 37.489]], "species": ["Sn", "Y", "Sn", "Sn", "O", "Sn", "Y", "Y", "O", "O", "O", "O", "Zn", "Zn", "Zn", "Zn", "O", "O", "O", "O", "Zn", "Zn", "Zn", "Zn", "O", "O", "O", "O", "Zn", "Zn", "Zn", "Zn", "O", "O", "O", "O", "Zn", "Zn", "Zn", "Zn", "O", "O", "O", "O", "Zn", "Zn", "Zn", "Zn", "O", "O", "O", "O", "Zn", "Zn", "Zn", "Zn", "O", "O", "O", "O", "Zn", "Zn", "Zn", "Zn", "Zn", "Zn", "Zn", "O", "O", "O", "O", "Zn", "Zn", "Zn", "O", "O", "Zn", "Y", "Y", "O", "O", "Sn", "Y", "Sn", "Sn", "Y", "Sn", "Sn", "Y", "Sn", "Sn"], "cartesian_positions_angstrom": [[2.642, 2.126, -15.92], [4.039, 5.027, -15.968], [0.856, 4.954, -15.525], [-0.609, 2.322, -15.472], [4.006, 5.09, -13.779], [1.755, 2.685, -13.123], [5.632, 0.437, -12.843], [-0.902, 4.251, -12.669], [-0.026, 5.53, -10.987], [-1.573, 2.891, -10.968], [6.415, 0.032, -10.813], [1.642, 2.784, -10.7], [3.289, 1.84, -10.27], [-0.003, 1.93, -10.104], [1.567, 4.631, -10.096], [-1.716, 4.736, -9.992], [3.271, 1.852, -8.271], [-0.007, 1.875, -8.162], [1.614, 4.677, -8.157], [-1.634, 4.688, -8.107], [1.656, 2.78, -7.546], [4.842, 2.786, -7.497], [3.25, 0.025, -7.495], [6.441, 0.022, -7.468], [-0.006, 0.005, -5.527], [4.855, 2.806, -5.55], [-0.0, 5.615, -5.548], [1.628, 2.801, -5.58], [1.614, 4.663, -4.891], [3.236, 1.873, -4.884], [-1.62, 4.676, -4.89], [0.007, 1.882, -4.891], [1.619, 4.675, -2.929], [3.239, 1.87, -2.929], [-1.619, 4.675, -2.929], [0.0, 1.87, -2.929], [0.0, 0.0, -2.296], [4.858, 2.805, -2.296], [0.0, 5.61, -2.296], [1.619, 2.805, -2.296], [0.0, 0.0, -0.316], [4.858, 2.805, -0.316], [0.0, 5.61, -0.316], [1.619, 2.805, -0.316], [1.619, 4.675, 0.316], [3.239, 1.87, 0.316], [-1.619, 4.675, 0.316], [0.0, 1.87, 0.316], [1.619, 4.675, 2.296], [3.239, 1.87, 2.296], [-1.619, 4.675, 2.296], [0.0, 1.87, 2.296], [0.0, 0.0, 2.929], [4.858, 2.805, 2.929], [0.0, 5.61, 2.929], [1.619, 2.805, 2.929], [-0.001, 0.001, 4.927], [4.852, 2.798, 4.939], [-0.006, 5.601, 4.911], [1.624, 2.816, 4.918], [1.61, 4.683, 5.522], [3.222, 1.85, 5.51], [-1.619, 4.676, 5.517], [0.015, 1.873, 5.505], [1.7, 2.84, 8.226], [0.002, 0.012, 8.085], [-0.041, 5.609, 8.354], [3.203, 1.818, 7.514], [-1.628, 4.666, 7.529], [0.047, 1.887, 7.519], [1.599, 4.714, 7.52], [4.832, 2.761, 7.991], [0.365, 2.152, 10.155], [1.468, 4.47, 10.216], [4.899, 2.663, 10.031], [6.54, 0.099, 10.272], [-1.344, 4.609, 10.41], [3.404, 1.537, 11.213], [0.077, 0.387, 12.63], [1.43, 1.951, 12.169], [1.263, 5.417, 12.182], [-1.996, 3.313, 13.489], [1.054, 3.663, 13.456], [2.93, 2.078, 15.885], [-0.346, 2.018, 15.889], [-1.86, 4.869, 16.336], [1.344, 5.015, 16.24], [1.328, 1.383, 18.762], [4.554, 1.514, 18.837], [2.925, 4.24, 18.866], [-0.218, 4.238, 19.007]]}, "structure_relaxed_in_r2scan": {"lattice_angstrom": [[6.478, 0.0, 0.0], [-3.239, 5.61, 0.0], [-2.555, -1.935, 37.513]], "species": ["Sn", "Y", "Sn", "Sn", "O", "Sn", "Y", "Y", "O", "O", "O", "O", "Zn", "Zn", "Zn", "Zn", "O", "O", "O", "O", "Zn", "Zn", "Zn", "Zn", "O", "O", "O", "O", "Zn", "Zn", "Zn", "Zn", "O", "O", "O", "O", "Zn", "Zn", "Zn", "Zn", "O", "O", "O", "O", "Zn", "Zn", "Zn", "Zn", "O", "O", "O", "O", "Zn", "Zn", "Zn", "Zn", "O", "O", "O", "O", "Zn", "Zn", "Zn", "Zn", "Zn", "Zn", "Zn", "O", "O", "O", "O", "Zn", "Zn", "Zn", "O", "O", "Zn", "Y", "Y", "O", "O", "Sn", "Y", "Sn", "Sn", "Y", "Sn", "Sn", "Y", "Sn", "Sn"], "cartesian_positions_angstrom": [[2.77, 2.076, -15.696], [4.018, 5.093, -15.999], [0.857, 4.859, -15.611], [-0.589, 2.324, -15.594], [3.943, 5.118, -13.805], [1.593, 2.753, -13.162], [5.574, 0.46, -12.864], [-0.975, 4.28, -12.66], [-0.036, 5.536, -10.993], [-1.585, 2.894, -10.966], [6.41, 0.033, -10.863], [1.65, 2.784, -10.574], [3.286, 1.84, -10.265], [-0.005, 1.93, -10.113], [1.563, 4.64, -10.1], [-1.732, 4.748, -9.99], [3.285, 1.842, -8.249], [-0.017, 1.868, -8.157], [1.612, 4.688, -8.149], [-1.638, 4.688, -8.106], [1.657, 2.779, -7.584], [4.846, 2.786, -7.496], [3.25, 0.021, -7.491], [6.44, 0.023, -7.465], [-0.005, 0.003, -5.514], [4.858, 2.804, -5.537], [0.001, 5.61, -5.533], [1.63, 2.798, -5.591], [1.615, 4.656, -4.904], [3.234, 1.873, -4.898], [-1.62, 4.675, -4.898], [0.012, 1.883, -4.904], [1.619, 4.675, -2.929], [3.239, 1.87, -2.929], [-1.619, 4.675, -2.929], [0.0, 1.87, -2.929], [0.0, 0.0, -2.296], [4.858, 2.805, -2.296], [0.0, 5.61, -2.296], [1.619, 2.805, -2.296], [0.0, 0.0, -0.316], [4.858, 2.805, -0.316], [0.0, 5.61, -0.316], [1.619, 2.805, -0.316], [1.619, 4.675, 0.316], [3.239, 1.87, 0.316], [-1.619, 4.675, 0.316], [0.0, 1.87, 0.316], [1.619, 4.675, 2.296], [3.239, 1.87, 2.296], [-1.619, 4.675, 2.296], [0.0, 1.87, 2.296], [0.0, 0.0, 2.929], [4.858, 2.805, 2.929], [0.0, 5.61, 2.929], [1.619, 2.805, 2.929], [-0.001, 0.003, 4.909], [4.836, 2.799, 4.923], [-0.014, 5.601, 4.902], [1.614, 2.816, 4.906], [1.61, 4.688, 5.532], [3.209, 1.85, 5.538], [-1.625, 4.676, 5.544], [-0.001, 1.877, 5.514], [1.646, 2.857, 8.216], [0.013, 0.028, 8.127], [-0.054, 5.584, 8.36], [3.166, 1.815, 7.522], [-1.633, 4.662, 7.533], [0.009, 1.89, 7.497], [1.622, 4.716, 7.501], [4.798, 2.758, 8.045], [0.348, 2.199, 10.182], [1.417, 4.619, 10.207], [4.867, 2.657, 10.038], [6.477, 0.135, 10.205], [-1.478, 4.566, 10.659], [3.387, 1.547, 11.29], [0.011, 0.52, 12.694], [1.39, 2.045, 12.099], [1.276, 5.421, 12.177], [-1.86, 3.537, 13.296], [1.187, 3.674, 13.526], [3.108, 2.168, 15.983], [-0.112, 2.076, 16.036], [-1.631, 4.884, 16.224], [1.576, 5.146, 16.22], [1.52, 1.386, 18.757], [4.735, 1.386, 18.946], [3.121, 4.176, 18.905], [-0.125, 4.186, 18.9]]}}], "notes_on_the_results": {"notes": ["at electron barriers under 0.37 eV the Fermi level is inside r²SCAN's own conduction band, whose electrons may hold the barrier up", "a negative interface energy may mean that the two crystals gain by reacting, or may come from where a free chemical potential was put in its range. The barrier is that of the arrangements found, and another search could give a different one", "the search could add or remove atoms at the chemical potentials given, as if from a reservoir, and the interface energy includes what that gained; had the two crystals been their only source, with pure elements left over, the same cells would give −0.16 J/m², or less if those elements reacted in turn"]}, "run_times": ["structure search with the learned potential PET-MAD (91 atoms): 341 s on 16 vCPUs (Intel Xeon).", "r²SCAN relaxation in our DFT code (91 atoms): 121 s on 16 vCPUs (AMD EPYC).", "r²SCAN single point in our DFT code (91 atoms): 450 s on 16 vCPUs (Intel Xeon)."]}